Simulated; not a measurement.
{"formula": "Rh(SH)S", "space_group": "R3m", "property": "spin–orbit splittings at the band edges", "method": {"name": "r²SCAN with spin–orbit coupling", "program": "dft", "known_error": "In our tests on 11 semiconductors with no atom heavier than tellurium, r²SCAN's split-off energies were typically 5% under the measured ones (in Carrier and Wei, arXiv:cond-mat/0403409), while its gaps are usually too narrow, and its spin splittings have had only one test against measurement (Sakano et al., arXiv:1205.3005)."}, "notes": ["The bands, and so the gap, were made self-consistent with spin–orbit coupling, with no atom moved.", "Coordinates of k are in the reciprocal axes of the conventional cell.", "The remaining notes are on the crystal's structure and ground state.", "The gap in r²SCAN+rVV10 is typically 20 to 30% too narrow, by our tests."], "values": {"r²SCAN_gap_without_the_coupling_eV": 1.28, "r²SCAN_gap_with_the_coupling_eV": 1.27, "valence_top_at": "near k = (0, 0.16, 1.28)", "conduction_bottom_at": "near k = (0, 0.28, 0.91)", "valence_spin_splitting_meV": 18, "conduction_spin_splitting_meV": 8}, "structure": {"cell": {"a": 3.575, "c": 17.444}, "sites": [["Rh", "3a", 0, 0, 0], ["H", "3a", 0, 0, 0.4769], ["S", "3a", 0, 0, 0.3964], ["S", "3a", 0, 0, 0.597]], "relaxed_in": "r²SCAN+rVV10", "starting_structure": "a calculated one from the Alexandria database"}, "ground_state": {"method": "r²SCAN+rVV10", "program": "dft", "energy_above_hull_meV_per_atom": 56, "magnetic_order": "none"}, "notes_on_the_results": {"notes": ["Without the coupling, neither edge is a threefold level that lies clear of the other bands, so no split-off energy is given.", "Spins at the valence edge: the band's two branches lie 18 meV apart. The edge is a valley away from the k-points at which time reversal makes them meet, so it has no linear coefficient. Of such points the band comes nearest to the edge at the zone-boundary point k = (0, 0, 1.5), 373 meV lower, near which its branches part by 2αk, with α of 0.15 eV Å across [0 0 1] and next to nothing along it.", "Spins at the conduction edge: the band's two branches lie 7.7 meV apart. The edge is a valley away from the k-points at which time reversal makes them meet, so it has no linear coefficient."]}, "run_times": {"this_property": ["r²SCAN single point, 2 runs (4 atoms): 5 s (196 k-points) and 10 s (784 k-points) on 4 vCPUs (Intel Xeon).", "r²SCAN single point with band energies, 3 runs (4 atoms, 196 k-points): from 6 s (bands at 11 k-points) to 9 s (bands at 100 k-points) on 4 vCPUs (Intel Xeon), summing to 23 s.", "r²SCAN+SOC single point with band energies (4 atoms, 196 k-points, with a search for the band edges over many further k-points): 18 s on 4 vCPUs (Intel Xeon).", "Together these used 3.7 vCPU-minutes."]}}